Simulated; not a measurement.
{"series": "The ions of Ru(allyl)ₙ, in the gas", "what_changes": "the number of allyl ligands, n", "about": "These values are gathered from the members' own records, and the series may have further members that aren't given here. A pair of members is compared in the methods that have both. The methods disagree on it if two put it in opposite orders, each by more than any stated margin, and it's otherwise too close to tell if one is within that margin. Signs are counted likewise. A percentage is null where the mean size is within the margin. Agreement between methods doesn't show that they're right.", "quantities": [{"quantity": "the vertical ionisation energy, in eV", "methods_and_checks": ["Single points in PySCF, in a triple-zeta basis with diffuse functions (quadruple zeta for CCSD(T)), on ωB97X-D3(BJ) structures, with a shared spin–orbit shift and, unless the value is vertical, zero-point energy. A member may never have been made. The check that follows covers only the members that are marked as within it. On 24 measured vertical ionisation energies of transition metals' compounds (d⁰ and d¹⁰ halides and oxides, metallocenes and two carbonyls), ωB97M-V is off by a mean of 0.22 eV (2.3%), which passes the limit of 5% that was set beforehand, as do its trends."], "members": [{"member": "Ru(allyl)", "ωB97M-V": 6.62, "PBE0-D3(BJ)": 6.57, "r²SCAN-D4": 6.58, "B2GP-PLYP-D3(BJ)": 6.71, "CCSD(T)": 6.68}, {"member": "Ru(allyl)2", "note": "The triplet of Ru(allyl)2 lies too close to its singlet to be sure of its spin.", "ωB97M-V": 6.97, "PBE0-D3(BJ)": 6.92, "r²SCAN-D4": 6.95, "B2GP-PLYP-D3(BJ)": 7.08, "CCSD(T)": 7.12}], "agreement": {"margin": 0.05, "all methods": {"on_each_member's_sign": {"agree": 2, "disagree": 0}, "on_each_pair's_order": {"agree": 1, "disagree": 0}}, "PBE0-D3(BJ) against ωB97M-V": {"on_each_member's_sign": {"agree": 2, "disagree": 0}, "on_each_pair's_order": {"agree": 1, "disagree": 0}, "mean_difference": -0.05, "mean_absolute_difference_as_percent_of_the_mean_size": 0.7, "mean_absolute_difference_in_changes_between_members_as_percent_of_their_mean_size": 0.0}, "r²SCAN-D4 against ωB97M-V": {"on_each_member's_sign": {"agree": 2, "disagree": 0}, "on_each_pair's_order": {"agree": 1, "disagree": 0}, "mean_difference": -0.03, "mean_absolute_difference_as_percent_of_the_mean_size": 0.4, "mean_absolute_difference_in_changes_between_members_as_percent_of_their_mean_size": 5.7}, "B2GP-PLYP-D3(BJ) against ωB97M-V": {"on_each_member's_sign": {"agree": 2, "disagree": 0}, "on_each_pair's_order": {"agree": 1, "disagree": 0}, "mean_difference": 0.1, "mean_absolute_difference_as_percent_of_the_mean_size": 1.5, "mean_absolute_difference_in_changes_between_members_as_percent_of_their_mean_size": 5.7}, "CCSD(T) against ωB97M-V": {"on_each_member's_sign": {"agree": 2, "disagree": 0}, "on_each_pair's_order": {"agree": 1, "disagree": 0}, "mean_difference": 0.105, "mean_absolute_difference_as_percent_of_the_mean_size": 1.5, "mean_absolute_difference_in_changes_between_members_as_percent_of_their_mean_size": 25.7}}}, {"quantity": "the adiabatic ionisation energy, in eV", "methods_and_checks": ["Single points in PySCF, in a triple-zeta basis with diffuse functions (quadruple zeta for CCSD(T)), on ωB97X-D3(BJ) structures, with a shared spin–orbit shift and, unless the value is vertical, zero-point energy. A member may never have been made. Each ion has the lowest form that any start reached. Other isomers weren't searched for, and may lie lower. The check that follows covers only the members that are marked as within it. On 23 measured adiabatic ionisation energies of transition metals' compounds (small oxides, carbonyls, Cp compounds and three monofluorides), ωB97M-V is off by a mean of 0.22 eV (2.9%), which passes the limit of 5% that was set beforehand, as do its trends."], "members": [{"member": "Ru(allyl)", "ωB97M-V": 6.49, "PBE0-D3(BJ)": 6.49, "r²SCAN-D4": 6.52, "B2GP-PLYP-D3(BJ)": 6.63, "CCSD(T)": 6.6}, {"member": "Ru(allyl)2", "note": "The triplet of Ru(allyl)2 lies too close to its singlet to be sure of its spin.", "ωB97M-V": 6.47, "PBE0-D3(BJ)": 6.48, "r²SCAN-D4": 6.52, "B2GP-PLYP-D3(BJ)": 6.61, "CCSD(T)": 6.65}], "agreement": {"margin": 0.05, "all methods": {"on_each_member's_sign": {"agree": 2, "disagree": 0}, "on_each_pair's_order": {"agree": 0, "disagree": 0, "too_close_to_tell": 1}}, "PBE0-D3(BJ) against ωB97M-V": {"on_each_member's_sign": {"agree": 2, "disagree": 0}, "on_each_pair's_order": {"agree": 0, "disagree": 0, "too_close_to_tell": 1}, "mean_difference": 0.005, "mean_absolute_difference_as_percent_of_the_mean_size": 0.1, "mean_absolute_difference_in_changes_between_members_as_percent_of_their_mean_size": null}, "r²SCAN-D4 against ωB97M-V": {"on_each_member's_sign": {"agree": 2, "disagree": 0}, "on_each_pair's_order": {"agree": 0, "disagree": 0, "too_close_to_tell": 1}, "mean_difference": 0.04, "mean_absolute_difference_as_percent_of_the_mean_size": 0.6, "mean_absolute_difference_in_changes_between_members_as_percent_of_their_mean_size": null}, "B2GP-PLYP-D3(BJ) against ωB97M-V": {"on_each_member's_sign": {"agree": 2, "disagree": 0}, "on_each_pair's_order": {"agree": 0, "disagree": 0, "too_close_to_tell": 1}, "mean_difference": 0.14, "mean_absolute_difference_as_percent_of_the_mean_size": 2.2, "mean_absolute_difference_in_changes_between_members_as_percent_of_their_mean_size": null}, "CCSD(T) against ωB97M-V": {"on_each_member's_sign": {"agree": 2, "disagree": 0}, "on_each_pair's_order": {"agree": 0, "disagree": 0, "too_close_to_tell": 1}, "mean_difference": 0.145, "mean_absolute_difference_as_percent_of_the_mean_size": 2.2, "mean_absolute_difference_in_changes_between_members_as_percent_of_their_mean_size": null}}}, {"quantity": "the adiabatic electron affinity, in eV", "methods_and_checks": ["Single points in PySCF, in a triple-zeta basis with diffuse functions (quadruple zeta for CCSD(T)), on ωB97X-D3(BJ) structures, with a shared spin–orbit shift and, unless the value is vertical, zero-point energy. A member may never have been made. Each ion has the lowest form that any start reached. Other isomers weren't searched for, and may lie lower. The check that follows covers only the members that are marked as within it. On 36 measured adiabatic electron affinities of transition metals' compounds (mostly oxides and carbonyls, with only two halides), ωB97M-V is off by a mean of 0.20 eV (9.8%), which passes the limit of 12% that was set beforehand, as do its trends."], "members": [{"member": "Ru(allyl)", "note": "The triplet of Ru(allyl)⁻ lies too close to its singlet to be sure of its spin. In ωB97M-V, Ru(allyl)⁻ is a mixture of spins (⟨S²⟩ is 0.88, against 0.00 for a pure singlet), and no energy is corrected for that. Its own record has more doubts.", "ωB97M-V": 0.3, "PBE0-D3(BJ)": 0.39, "r²SCAN-D4": 0.5, "B2GP-PLYP-D3(BJ)": 0.35, "CCSD(T)": 0.48}, {"member": "Ru(allyl)2", "note": "The triplet of Ru(allyl)2 lies too close to its singlet to be sure of its spin.", "ωB97M-V": 1.12, "PBE0-D3(BJ)": 1.1, "r²SCAN-D4": 1.15, "B2GP-PLYP-D3(BJ)": 1.17, "CCSD(T)": 1.17}], "agreement": {"margin": 0.05, "all methods": {"on_each_member's_sign": {"agree": 2, "disagree": 0}, "on_each_pair's_order": {"agree": 1, "disagree": 0}}, "PBE0-D3(BJ) against ωB97M-V": {"on_each_member's_sign": {"agree": 2, "disagree": 0}, "on_each_pair's_order": {"agree": 1, "disagree": 0}, "mean_difference": 0.035, "mean_absolute_difference_as_percent_of_the_mean_size": 7.7, "mean_absolute_difference_in_changes_between_members_as_percent_of_their_mean_size": 13.4}, "r²SCAN-D4 against ωB97M-V": {"on_each_member's_sign": {"agree": 2, "disagree": 0}, "on_each_pair's_order": {"agree": 1, "disagree": 0}, "mean_difference": 0.115, "mean_absolute_difference_as_percent_of_the_mean_size": 16.2, "mean_absolute_difference_in_changes_between_members_as_percent_of_their_mean_size": 20.7}, "B2GP-PLYP-D3(BJ) against ωB97M-V": {"on_each_member's_sign": {"agree": 2, "disagree": 0}, "on_each_pair's_order": {"agree": 1, "disagree": 0}, "mean_difference": 0.05, "mean_absolute_difference_as_percent_of_the_mean_size": 7.0, "mean_absolute_difference_in_changes_between_members_as_percent_of_their_mean_size": 0.0}, "CCSD(T) against ωB97M-V": {"on_each_member's_sign": {"agree": 2, "disagree": 0}, "on_each_pair's_order": {"agree": 1, "disagree": 0}, "mean_difference": 0.115, "mean_absolute_difference_as_percent_of_the_mean_size": 16.2, "mean_absolute_difference_in_changes_between_members_as_percent_of_their_mean_size": 15.9}}}, {"quantity": "the peak of the total cross section for ionisation by electrons, in Å²", "methods_and_checks": ["The binary-encounter-Bethe (BEB) model, on PySCF's Hartree–Fock orbitals with its threshold moved to DFT's ionisation energy, or on G₀W₀'s levels from ωB97X-D3(BJ). Both have core potentials beyond Ne. On 1 measured peak cross section of a transition metal's compound, BEB on Hartree–Fock's levels is off by 0.30 Å² (2.0%), but that is too few to judge."], "members": [{"member": "Ru(allyl)", "BEB on Hartree–Fock's levels": 15.0, "BEB on G₀W₀'s levels": 17.7}, {"member": "Ru(allyl)2", "note": "The triplet of Ru(allyl)2 lies too close to its singlet to be sure of its spin.", "BEB on Hartree–Fock's levels": 21.5, "BEB on G₀W₀'s levels": 25.0}], "agreement": {"BEB on G₀W₀'s levels against BEB on Hartree–Fock's levels": {"on_each_member's_sign": {"agree": 2, "disagree": 0}, "on_each_pair's_order": {"agree": 1, "disagree": 0}, "mean_difference": 3.1, "mean_absolute_difference_as_percent_of_the_mean_size": 17.0, "mean_absolute_difference_in_changes_between_members_as_percent_of_their_mean_size": 12.3}}}, {"quantity": "the mean static electronic polarisability, in Å³", "methods_and_checks": ["ωB97M-V without its VV10 term, in PySCF, with all electrons in x2c-TZVPPall and diffuse functions. The polarisability is the electronic part alone, from the dipole in small static fields. The check that follows covers only the members that are marked as within it. On 16 measured polarisabilities (of hydrides, halides, three metallocenes and OsO4), ωB97M-V is off by a mean of 0.31 Å³ (3.6%), which passes the limit of 6% that was set beforehand, as do its trends."], "members": [{"member": "Ru(allyl)", "ωB97M-V": 10.6}, {"member": "Ru(allyl)2", "note": "The triplet of Ru(allyl)2 lies too close to its singlet to be sure of its spin.", "ωB97M-V": 16.3}]}]}